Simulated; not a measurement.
{"formula": "AmTa4O11", "space_group": "P6_322", "property": "Bader charges", "method": {"name": "r²SCAN, with Bader's analysis of the density", "program": "our DFT code", "known_error": "In our tests on over 100 crystals, our DFT code's and VASP's mean charges of an element differed by 0.01 e in the median, and by about 0.3 e at most, in perchlorates, where our DFT code's match a calculation with all the electrons."}, "notes": ["Sites are numbered by element in the order of the structure's list, and are given only where an element's atoms differ by 0.05 e or more.", "A Bader charge is not an oxidation state: in a salt it's usually smaller, and in an alloy it also counts how the atoms share the space.", "Our own script averages the atoms' charges, and gives any maximum of the density on a bond between two like atoms of a non-metal or metalloid to those atoms.", "Electrons between the atoms, as in an electride, count as an atom's unless the density has a maximum there.", "The values leave out spin–orbit coupling.", "The remaining notes are on the crystal's structure and ground state.", "Nearly all the compounds of Am from which the hull is built are copies of like elements' compounds, so a missing competing phase is likelier than usual.", "A partly filled 5f shell has several states in r²SCAN, and a calculation can end in one that is up to 0.1 eV per atom above the lowest, with another gap and another ranking of the magnetic orders. In our tests against measurement, r²SCAN bound trivalent americium too weakly, by about 0.8 eV for each Am atom, and tetravalent by 0.4. So it can make americium divalent where it really isn't.", "The ground state's moments on americium are the spins alone, without the orbital moments that spin–orbit coupling brings. In trivalent americium, the usual kind, the orbital moment cancels the spin, so americium may really have no moment.", "r²SCAN puts the filled 5f levels of americium too high and the empty ones too low, which can close a gap, and then makes its magnetic order unreliable.", "Without a U, r²SCAN can turn an insulating oxide or halide with moments into a metal.", "r²SCAN can give a metal moments that are too large, or that the real one lacks, and can choose the wrong order."], "caution": "The crystal's structure or ground state is in some doubt; see the notes after the results.", "structure": {"cell": {"a": 6.258, "c": 12.389}, "sites": [["Am", "2c", "1/3", "2/3", 0.25], ["Ta", "2d", "1/3", "2/3", 0.75], ["Ta", "6g", 0.6436, 0, 0], ["O", "4f", "1/3", "2/3", 0.0336], ["O", "6g", 0.2447, 0, 0], ["O", "12i", 0.0592, 0.4344, 0.6548]], "relaxed_in": "r²SCAN", "starting_structure": "a guess, made by putting other elements into another crystal's structure, with its cell estimated from like compounds, by learned potentials and a fit to DFT's volumes"}, "values": {"mean_charges_e": {"Am": 1.84, "Ta": 3.03, "O": -1.27}, "charges_of_unlike_sites_e": {"O1": -1.31, "O2": -1.23, "O3": -1.27}, "mean_basin_volumes_Å3": {"Am": 20.3, "Ta": 9.1, "O": 13.4}}, "ground_state": {"method": "r²SCAN", "program": "our DFT code", "energy_above_hull_meV_per_atom": 0, "magnetic_order": "ferromagnetic", "kind_of_order_is_decided_in_this_method": false}, "notes_on_the_results": {"notes": ["The basins leave out 3% of the cell, where the density is under 0.001 electrons per bohr³.", "The remaining notes are on the crystal's structure and ground state.", "The magnetic order is undecided, since the lowest states are too close to rank with confidence."]}, "run_times": {"this_property": ["Our DFT code, r²SCAN single point with Bader charges (32 atoms, 256 k-points, spin-polarised): 3.4 min on 16 vCPUs (Intel Xeon)."]}}